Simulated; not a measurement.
{"material": "amorphous SiO₂/largely crystalline HfO₂ with an oxide layer of 50% Ge and 50% Li, at 3.6×10¹⁴ cations/cm²", "family": "thinner and thicker dipole layers between amorphous silica and largely crystalline hafnia", "design": {"dopant": "Li", "codopant": "Ge", "share": 50, "cations": 4}, "added_cations_1e14_per_cm2": {"Ge": 1.81, "Li": 1.81}, "method": "Learned potentials made this structure. NEP89 quenched the two films, and PET-MAD relaxed them, and then, with every mass set to 25 u, melted the middle of the stack at 5000 K, held it at 3200 K for 4.5 ps, cooled it to 1400 K in 9 ps and then to 100 K, and relaxed it. r²SCAN at 500 eV (PAW, Γ point, dipole correction) then relaxed it for up to 12 steps, towards 0.12 eV/Å. Atoms tagged 0 stayed where the potentials put them, and those tagged 2 moved as one body. The undoped stacks' and crystalline oxides' values were calculated beforehand in the DFT code, with the same PAW files. A threshold shift is the vacuum step of a blank, which is the same stack with a layer of HfO₂, less this stack's. The blank's layer has as many cations as this one. What HSE06 adds to the blank is taken from a blank with eight. No cell was tested for whether bonds still join the silica to the hafnia.", "check_against_measurements": "At this dose the method failed its check. With La, Al and Y, mean shifts from the blank were 0.165 V off, where predicting no shift gives 0.166, though the three came out in the measured order. From the stack with no layer, which wasn't the check's zero, they were 0.05 V off. The measured values were interpolated or scaled from other doses, and the other elements and quantities are unchecked at this one. No measured shift was compared for Ge. No measured shift was compared for Li.", "limits": "There is no silicon channel, gate metal or fixed charge, and the layer was put at the interface by hand. The potentials have no explicit long-range electrostatics. PET-MAD's energies favour large dipoles more than r²SCAN's do, so it probably exaggerates differences between layers. The slab's free faces can set its gap. The melt's height is fixed by an assumed volume for each oxide, which the added thickness mostly repeats.", "note": "This is one small glass. Its step scatters from glass to glass by 0.6 to 1.2 V, depending on the layer, so only the mean of many is a prediction. A state's shares are as the DFT code divides it among the atoms, and another division would give other shares.", "zero_of_the_shifts": "The blank only adds HfO₂ to HfO₂, which should shift nothing, yet its vacuum step lies 0.21 ± 0.05 V from that of the stack with no layer, for an unknown cause. So the zero of these shifts is unsure by about that much, and those from the blank were mostly more negative than the measured ones.", "threshold_shift_of_all_cells_V": {"mean": -0.476, "standard_error": 0.076, "cells": 126, "mean_from_the_stack_with_no_layer": -0.257}, "r2SCAN": {"vacuum_step_hafnia_less_silica_eV": -1.741, "slab_gap_eV": 3.851, "highest_filled_state_shares": {"O": 0.94, "Si": 0.01, "Hf": 0.04, "Li": 0.0, "Ge": 0.0}, "lowest_empty_state_shares": {"O": 0.43, "Si": 0.0, "Hf": 0.45, "Li": 0.0, "Ge": 0.11}, "threshold_shift_V": 0.145, "largest_force_left_eV_per_angstrom": 0.285, "dopants": {"Ge": {"effective_coordination_number": 5.05, "oxygen_bond_angstrom": 1.861, "share_of_its_oxygens_on_Si": 0.27, "share_of_its_oxygens_on_Hf": 0.82}, "Li": {"effective_coordination_number": 3.43, "oxygen_bond_angstrom": 2.04, "share_of_its_oxygens_on_Si": 0.75, "share_of_its_oxygens_on_Hf": 0.5}}, "Si_O_Si_bridges": 44, "oxygens_on_one_Si": 10, "O_O_bonds": 0}, "structure_from_the_learned_potentials": {"cell_angstrom": [10.5, 10.5, 27.0], "elements": "O O Si O O O O O O Si Si O Si Si Si O O O Si O O O Si O O O Si Si O O Si O O O Si O Si O O Si O O O O O Si O Si O Si Si O O Si Si Si O O O O O Si O O O O Si Si O O O O Hf O O Hf Hf O O Hf O O O Hf O O O O O O O O O Hf O O O Hf Hf O O Hf O Hf O O Hf O Hf O Hf O O O Hf O Hf Hf O O O O O Hf Hf O Hf Hf Hf Hf O O O O O O Hf O O O O Hf O O Li O O O O Ge Ge O Li", "tags": "011110111000001011111011111000010110111000100010011000110110111011010101211221211111222112112222112221111222212121111222221121121111112211222222111111111", "positions_angstrom": [[4.499, 5.243, 7.892], [10.34, 1.74, 12.277], [3.379, 6.516, 14.98], [3.658, 7.711, 16.115], [2.346, 8.124, 11.577], [5.368, 9.921, 7.722], [8.33, 6.203, 13.45], [9.732, 0.096, 10.237], [1.869, 3.224, 9.828], [0.792, 3.009, 8.543], [7.914, 2.068, 6.268], [8.447, 5.785, 8.402], [2.76, 0.124, 5.528], [0.438, 2.083, 5.758], [7.824, 6.91, 9.383], [2.792, 8.955, 5.115], [3.388, 4.145, 11.795], [8.385, 8.442, 9.222], [1.906, 4.24, 11.129], [8.127, 6.479, 10.915], [0.23, 8.051, 10.161], [0.823, 3.657, 5.373], [3.675, 8.378, 10.71], [6.079, 0.905, 9.739], [8.845, 8.757, 11.837], [8.022, 1.97, 11.129], [0.257, 2.868, 13.424], [3.788, 9.513, 7.916], [1.086, 4.467, 7.824], [6.609, 2.054, 5.263], [2.963, 7.455, 5.945], [4.024, 6.899, 10.117], [4.731, 3.863, 5.638], [5.444, 2.454, 11.727], [4.995, 5.906, 9.284], [4.02, 1.155, 5.11], [5.002, 4.007, 11.532], [1.479, 5.746, 10.663], [4.663, 9.065, 11.766], [8.201, 5.135, 6.945], [9.337, 1.757, 5.515], [6.716, 5.608, 6.376], [9.475, 3.437, 14.287], [8.079, 3.522, 6.972], [2.84, 0.066, 7.147], [6.01, 0.874, 8.138], [6.255, 6.894, 9.042], [5.057, 2.26, 5.796], [9.622, 5.495, 6.174], [9.577, 1.622, 10.805], [6.523, 1.367, 11.228], [3.342, 8.028, 7.422], [1.396, 0.926, 5.068], [5.08, 5.308, 6.363], [1.076, 7.2, 11.253], [8.147, 7.354, 12.315], [7.493, 1.018, 7.459], [1.398, 2.699, 14.582], [5.996, 4.955, 12.332], [1.676, 6.366, 5.962], [5.274, 4.502, 10.02], [5.807, 9.276, 12.865], [10.026, 2.595, 9.551], [4.261, 6.503, 5.565], [3.481, 9.455, 9.508], [6.676, 7.898, 12.78], [0.707, 5.04, 6.312], [9.436, 9.015, 10.348], [0.707, 1.94, 7.34], [0.804, 4.021, 12.355], [5.08, 1.998, 7.409], [6.578, 0.165, 12.351], [9.042, 4.666, 20.393], [5.683, 10.123, 18.202], [7.215, 7.746, 16.164], [3.79, 2.079, 21.499], [7.29, 2.08, 21.501], [1.648, 2.073, 17.608], [5.539, 6.028, 21.874], [1.995, 9.078, 16.583], [1.954, 10.275, 18.344], [5.453, 7.457, 17.907], [8.984, 4.887, 18.193], [6.409, 5.627, 14.084], [0.286, 8.802, 20.117], [9.043, 3.223, 21.923], [3.79, 8.801, 20.114], [3.465, 5.238, 16.073], [3.755, 10.219, 16.476], [3.794, 6.08, 19.915], [4.687, 6.615, 14.102], [0.411, 7.585, 16.211], [7.284, 8.8, 20.116], [9.034, 9.914, 20.4], [7.288, 6.081, 19.915], [9.035, 0.78, 21.873], [2.08, 4.888, 18.233], [0.314, 6.228, 17.792], [5.538, 9.918, 20.403], [7.294, 3.551, 20.107], [2.039, 3.221, 21.917], [9.039, 8.878, 16.401], [7.386, 5.09, 16.146], [5.627, 3.59, 16.61], [0.288, 4.747, 16.336], [0.29, 6.082, 19.914], [5.542, 4.668, 20.392], [5.538, 0.783, 21.88], [0.287, 7.325, 21.503], [9.054, 10.214, 18.319], [3.788, 7.326, 21.503], [0.236, 10.28, 16.506], [9.034, 8.469, 21.928], [5.505, 4.942, 18.164], [8.982, 3.724, 16.335], [2.032, 7.499, 18.074], [7.284, 6.393, 17.755], [0.288, 2.078, 21.497], [2.038, 6.026, 21.87], [3.792, 3.55, 20.105], [2.038, 0.779, 21.87], [0.286, 0.831, 19.914], [1.913, 6.429, 14.366], [7.379, 1.031, 17.801], [7.284, 7.325, 21.504], [7.318, 2.478, 16.303], [2.007, 3.588, 16.292], [2.038, 9.913, 20.398], [5.569, 9.008, 16.454], [3.701, 6.366, 17.877], [0.224, 7.054, 12.64], [7.393, 10.266, 16.218], [5.585, 2.088, 18.073], [9.064, 7.43, 17.908], [3.796, 0.831, 19.916], [2.038, 8.469, 21.926], [3.73, 1.144, 17.83], [9.494, 8.569, 14.488], [7.285, 0.831, 19.917], [0.29, 3.551, 20.103], [5.535, 8.472, 21.932], [2.042, 4.665, 20.392], [9.038, 6.028, 21.872], [5.541, 3.225, 21.918], [6.867, 0.578, 14.511], [9.423, 2.093, 17.569], [5.607, 3.952, 14.697], [5.533, 9.577, 14.416], [1.798, 9.095, 14.569], [0.248, 0.871, 17.951], [0.632, 7.837, 14.27], [3.807, 2.667, 16.456], [9.924, 5.304, 13.148]]}, "structure_after_r2SCAN": {"cell_angstrom": [10.5, 10.5, 27.0], "elements": "O O Si O O O O O O Si Si O Si Si Si O O O Si O O O Si O O O Si Si O O Si O O O Si O Si O O Si O O O O O Si O Si O Si Si O O Si Si Si O O O O O Si O O O O Si Si O O O O Hf O O Hf Hf O O Hf O O O Hf O O O O O O O O O Hf O O O Hf Hf O O Hf O Hf O O Hf O Hf O Hf O O O Hf O Hf Hf O O O O O Hf Hf O Hf Hf Hf Hf O O O O O O Hf O O O O Hf O O Li O O O O Ge Ge O Li", "tags": "011110111000001011111011111000010110111000100010011000110110111011010101211221211111222112112222112221111222212121111222221121121111112211222222111111111", "positions_angstrom": [[4.499, 5.243, 7.892], [10.36, 1.56, 12.01], [3.312, 6.341, 14.589], [3.49, 7.516, 15.773], [2.274, 8.07, 11.464], [5.368, 9.921, 7.722], [8.389, 5.98, 13.346], [9.644, 0.092, 9.877], [1.875, 3.158, 9.805], [0.792, 3.009, 8.543], [7.914, 2.068, 6.268], [8.447, 5.785, 8.402], [2.76, 0.124, 5.528], [0.438, 2.083, 5.758], [7.856, 6.808, 9.5], [2.792, 8.955, 5.115], [3.273, 4.06, 11.902], [8.251, 8.363, 9.16], [1.857, 4.197, 11.081], [8.458, 6.477, 10.97], [0.212, 8.064, 9.904], [0.823, 3.657, 5.373], [3.643, 8.267, 10.625], [6.008, 0.914, 9.73], [8.901, 8.893, 11.661], [7.995, 1.93, 11.04], [0.143, 2.714, 13.148], [3.788, 9.513, 7.916], [1.086, 4.467, 7.824], [6.609, 2.054, 5.263], [2.963, 7.455, 5.945], [3.891, 6.786, 10.018], [4.731, 3.863, 5.638], [5.43, 2.378, 11.807], [4.924, 5.736, 9.354], [4.02, 1.155, 5.11], [4.893, 3.896, 11.554], [1.446, 5.689, 10.542], [4.774, 8.794, 11.612], [8.201, 5.135, 6.945], [9.337, 1.757, 5.515], [6.716, 5.608, 6.376], [9.294, 3.053, 14.011], [8.079, 3.522, 6.972], [2.84, 0.066, 7.147], [6.01, 0.874, 8.138], [6.271, 6.605, 9.392], [5.057, 2.26, 5.796], [9.622, 5.495, 6.174], [9.519, 1.544, 10.595], [6.498, 1.329, 11.203], [3.342, 8.028, 7.422], [1.396, 0.926, 5.068], [5.08, 5.308, 6.363], [1.017, 7.183, 10.993], [8.56, 7.464, 12.499], [7.493, 1.018, 7.459], [1.315, 2.542, 14.254], [6.012, 4.954, 12.036], [1.676, 6.366, 5.962], [4.919, 4.242, 9.976], [5.894, 9.114, 12.691], [9.966, 2.663, 9.479], [4.261, 6.503, 5.565], [3.469, 9.424, 9.502], [6.904, 7.84, 12.758], [0.707, 5.04, 6.312], [9.385, 9.014, 10.138], [0.707, 1.94, 7.34], [0.589, 3.956, 12.136], [5.08, 1.998, 7.409], [6.581, 0.073, 12.255], [8.877, 4.44, 20.011], [5.538, 9.901, 17.834], [7.053, 7.487, 15.785], [3.626, 1.853, 21.116], [7.126, 1.854, 21.118], [1.486, 1.868, 17.233], [5.375, 5.802, 21.491], [1.85, 8.876, 16.243], [1.79, 10.075, 17.969], [5.295, 7.227, 17.55], [8.842, 4.68, 17.848], [6.449, 5.624, 13.799], [0.122, 8.576, 19.735], [8.878, 2.998, 21.54], [3.625, 8.575, 19.732], [3.324, 5.059, 15.682], [3.594, 10.006, 16.141], [3.63, 5.854, 19.532], [4.664, 6.568, 13.807], [0.227, 7.344, 15.813], [7.12, 8.574, 19.733], [8.87, 9.688, 20.018], [7.124, 5.856, 19.532], [8.871, 0.554, 21.49], [1.933, 4.67, 17.852], [0.138, 5.98, 17.417], [5.373, 9.692, 20.021], [7.13, 3.325, 19.724], [1.875, 2.995, 21.534], [8.858, 8.644, 16.069], [7.271, 4.848, 15.829], [5.476, 3.394, 16.178], [0.123, 4.502, 15.983], [0.126, 5.856, 19.531], [5.378, 4.442, 20.009], [5.374, 0.557, 21.497], [0.122, 7.099, 21.121], [8.858, 9.954, 17.945], [3.624, 7.1, 21.121], [0.048, 10.034, 16.166], [8.87, 8.244, 21.545], [5.346, 4.716, 17.779], [8.822, 3.473, 15.944], [1.85, 7.274, 17.695], [7.12, 6.153, 17.403], [0.124, 1.852, 21.115], [1.873, 5.8, 21.487], [3.628, 3.324, 19.722], [1.874, 0.553, 21.488], [0.122, 0.605, 19.531], [1.861, 6.279, 13.93], [7.213, 0.81, 17.426], [7.12, 7.099, 21.122], [7.133, 2.213, 15.86], [1.886, 3.412, 15.948], [1.873, 9.687, 20.016], [5.403, 8.787, 16.106], [3.546, 6.153, 17.498], [0.026, 7.025, 12.318], [7.274, 10.018, 15.871], [5.435, 1.871, 17.686], [8.906, 7.218, 17.535], [3.632, 0.605, 19.534], [1.874, 8.243, 21.544], [3.581, 0.954, 17.455], [9.282, 8.224, 14.036], [7.121, 0.605, 19.534], [0.126, 3.325, 19.72], [5.371, 8.246, 21.55], [1.878, 4.439, 20.009], [8.874, 5.802, 21.489], [5.376, 3.0, 21.536], [6.718, 0.601, 14.304], [9.235, 1.855, 17.216], [5.475, 3.93, 14.325], [5.392, 9.444, 14.174], [1.581, 8.947, 14.251], [0.094, 0.671, 17.581], [0.551, 7.585, 13.97], [3.664, 2.457, 16.067], [9.3, 5.028, 11.958]]}, "run_times": ["melt and quench of 2 cells with the learned potential PET-MAD, 64 runs (153 atoms): 1,897 to 5,195 s each on 4 vCPUs (AMD EPYC, Intel Xeon).", "r²SCAN relaxation, 127 runs (153 atoms): 91 to 842 s each on 16 vCPUs (AMD EPYC, Intel Xeon).", "HSE06 single point, 4 runs (153 atoms): 380 to 517 s each on 16 vCPUs (AMD EPYC)."]}